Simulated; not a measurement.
{"series": "Fluorite oxides with 2 Gd on cation sites and 1 anion vacancy, in a cell of 32 formula units, as a (001) film at -1% strain", "what_changes": "the host", "about": "These values are gathered from the members' own records, and the series may have further members that aren't given here. A pair of members is compared in the methods that have both. The methods disagree on it if two put it in opposite orders, each by more than any stated margin, and it's otherwise too close to tell if one is within that margin. Signs are counted likewise. A percentage is null where the mean size is within the margin. Agreement between methods doesn't show that they're right.", "quantities": [{"quantity": "the monoclinic (P2₁/c) phase's energy over that of the polar phase in the film's named orientation, in meV per formula unit", "methods_and_checks": ["DFT, from structures that the learned potential PET-MAD proposed. Each semilocal functional has its own relaxations, and any other method is a single point on those of r²SCAN+rVV10. A film is a bulk cell, strained from its own composition's stress-free polar phase. This phase takes its lowest orientation on that plane in r²SCAN+rVV10, while the polar one that it's set against isn't turned. The other methods mostly keep that orientation, which needn't be their lowest. The nearest checks against measurements follow, for r²SCAN+rVV10. The tetragonal phase's energy over the monoclinic's at 0 K, against the heats of that change in hot HfO2 and ZrO2: 28% too high on 2 values (mark 30%); the change is 98% off. This missed our marks. Whether the dopants with which one lab found a high remanent polarisation (Y, La, Sr, Ba, Nd, Sm and Er) favour polar over monoclinic HfO2, at 6.25%, more than those with a low one (Al, Ga, In, Mg, Co and Ni): 42 of 42 pairs go the right way. This met our marks. The order within either group wasn't tested. Which way HfO2's phases move with more Y, Sr, Ba, Mg or Ce, against experiment: 5 of 6 go the right way. This met our marks. The wrong one is Mg's."], "members": [{"member": "Hf0.5Zr0.5O2", "r²SCAN+rVV10": -11.3, "r²SCAN": -27.9, "PBEsol": -29.2, "LDA": -15.6, "HSE06": -36.4}, {"member": "HfO2", "r²SCAN+rVV10": -15.3, "r²SCAN": -32.3, "PBEsol": -32.8, "LDA": -20.4, "HSE06": -38.2}, {"member": "ZrO2", "r²SCAN+rVV10": -9.6, "r²SCAN": -25.0, "PBEsol": -27.0, "LDA": -12.1, "HSE06": -35.1}], "agreement": {"margin": 2.0, "all methods": {"on_each_member's_sign": {"agree": 3, "disagree": 0}, "on_each_pair's_order": {"agree": 1, "disagree": 0, "too_close_to_tell": 2}}, "r²SCAN against r²SCAN+rVV10": {"on_each_member's_sign": {"agree": 3, "disagree": 0}, "on_each_pair's_order": {"agree": 2, "disagree": 0, "too_close_to_tell": 1}, "mean_difference": -16.3, "mean_absolute_difference_as_percent_of_the_mean_size": 135.4, "mean_absolute_difference_in_changes_between_members_as_percent_of_their_mean_size": 28.1}, "PBEsol against r²SCAN+rVV10": {"on_each_member's_sign": {"agree": 3, "disagree": 0}, "on_each_pair's_order": {"agree": 2, "disagree": 0, "too_close_to_tell": 1}, "mean_difference": -17.6, "mean_absolute_difference_as_percent_of_the_mean_size": 145.9, "mean_absolute_difference_in_changes_between_members_as_percent_of_their_mean_size": 8.8}, "LDA against r²SCAN+rVV10": {"on_each_member's_sign": {"agree": 3, "disagree": 0}, "on_each_pair's_order": {"agree": 2, "disagree": 0, "too_close_to_tell": 1}, "mean_difference": -3.97, "mean_absolute_difference_as_percent_of_the_mean_size": 32.9, "mean_absolute_difference_in_changes_between_members_as_percent_of_their_mean_size": 45.6}, "HSE06 against r²SCAN+rVV10": {"on_each_member's_sign": {"agree": 3, "disagree": 0}, "on_each_pair's_order": {"agree": 1, "disagree": 0, "too_close_to_tell": 2}, "mean_difference": -24.5, "mean_absolute_difference_as_percent_of_the_mean_size": 203.0, "mean_absolute_difference_in_changes_between_members_as_percent_of_their_mean_size": 45.6}}}, {"quantity": "the tetragonal (P4₂/nmc) phase's energy over that of the polar phase in the film's named orientation, in meV per formula unit", "methods_and_checks": ["DFT, from structures that the learned potential PET-MAD proposed. Each semilocal functional has its own relaxations, and any other method is a single point on those of r²SCAN+rVV10. A film is a bulk cell, strained from its own composition's stress-free polar phase. This phase takes its lowest orientation on that plane in r²SCAN+rVV10, while the polar one that it's set against isn't turned. The other methods mostly keep that orientation, which needn't be their lowest. The nearest checks against measurements follow, for r²SCAN+rVV10. The tetragonal phase's energy over the monoclinic's at 0 K, against the heats of that change in hot HfO2 and ZrO2: 28% too high on 2 values (mark 30%); the change is 98% off. This missed our marks. Whether the dopants with which one lab found a high remanent polarisation (Y, La, Sr, Ba, Nd, Sm and Er) favour polar over monoclinic HfO2, at 6.25%, more than those with a low one (Al, Ga, In, Mg, Co and Ni): 42 of 42 pairs go the right way. This met our marks. The order within either group wasn't tested. Which way HfO2's phases move with more Y, Sr, Ba, Mg or Ce, against experiment: 5 of 6 go the right way. This met our marks. The wrong one is Mg's."], "members": [{"member": "Hf0.5Zr0.5O2", "note": "Its own record lists a doubt. The cell that is listed as tetragonal is so only on average. It has distorted with the cell's own period, and only 57% of the Hf and Zr that could have eight bonds keep them. An undistorted tetragonal phase would lie higher.", "r²SCAN": 29.8, "PBEsol": 24.5, "LDA": 3.5, "HSE06": 26.9}, {"member": "HfO2", "note": "Its own record lists a doubt. The cell that is listed as tetragonal is so only on average. It has distorted with the cell's own period, and only 42% of the Hf and Zr that could have eight bonds keep them. An undistorted tetragonal phase would lie higher.", "r²SCAN+rVV10": 42.1, "r²SCAN": 42.8, "PBEsol": 37.0, "LDA": 30.7, "HSE06": 36.0}, {"member": "ZrO2", "r²SCAN+rVV10": -3.5, "r²SCAN": 3.3, "PBEsol": -2.8, "LDA": -22.2, "HSE06": 4.9}]}, {"quantity": "the best-oriented polar phase's energy over that of the polar phase in the film's named orientation, in meV per formula unit", "methods_and_checks": ["DFT, from structures that the learned potential PET-MAD proposed. Each semilocal functional has its own relaxations, and any other method is a single point on those of r²SCAN+rVV10. A film is a bulk cell, strained from its own composition's stress-free polar phase. This phase takes its lowest orientation on that plane in r²SCAN+rVV10, while the polar one that it's set against isn't turned. The other methods mostly keep that orientation, which needn't be their lowest. The nearest checks against measurements follow, for r²SCAN+rVV10. The tetragonal phase's energy over the monoclinic's at 0 K, against the heats of that change in hot HfO2 and ZrO2: 28% too high on 2 values (mark 30%); the change is 98% off. This missed our marks. Whether the dopants with which one lab found a high remanent polarisation (Y, La, Sr, Ba, Nd, Sm and Er) favour polar over monoclinic HfO2, at 6.25%, more than those with a low one (Al, Ga, In, Mg, Co and Ni): 42 of 42 pairs go the right way. This met our marks. The order within either group wasn't tested. Which way HfO2's phases move with more Y, Sr, Ba, Mg or Ce, against experiment: 5 of 6 go the right way. This met our marks. The wrong one is Mg's."], "members": [{"member": "Hf0.5Zr0.5O2", "r²SCAN+rVV10": 0.0, "r²SCAN": 0.0, "PBEsol": 0.0, "LDA": 0.0, "HSE06": 0.0}, {"member": "HfO2", "r²SCAN+rVV10": 0.0, "r²SCAN": 0.0, "PBEsol": 0.0, "LDA": 0.0, "HSE06": 0.0}, {"member": "ZrO2", "r²SCAN+rVV10": 0.0, "r²SCAN": 0.0, "PBEsol": 0.0, "LDA": 0.0, "HSE06": 0.0}], "agreement": {"margin": 2.0, "all methods": {"on_each_member's_sign": {"agree": 0, "disagree": 0, "too_close_to_tell": 3}, "on_each_pair's_order": {"agree": 0, "disagree": 0, "too_close_to_tell": 3}}, "r²SCAN against r²SCAN+rVV10": {"on_each_member's_sign": {"agree": 0, "disagree": 0, "too_close_to_tell": 3}, "on_each_pair's_order": {"agree": 0, "disagree": 0, "too_close_to_tell": 3}, "mean_difference": 0.0, "mean_absolute_difference_as_percent_of_the_mean_size": null, "mean_absolute_difference_in_changes_between_members_as_percent_of_their_mean_size": null}, "PBEsol against r²SCAN+rVV10": {"on_each_member's_sign": {"agree": 0, "disagree": 0, "too_close_to_tell": 3}, "on_each_pair's_order": {"agree": 0, "disagree": 0, "too_close_to_tell": 3}, "mean_difference": 0.0, "mean_absolute_difference_as_percent_of_the_mean_size": null, "mean_absolute_difference_in_changes_between_members_as_percent_of_their_mean_size": null}, "LDA against r²SCAN+rVV10": {"on_each_member's_sign": {"agree": 0, "disagree": 0, "too_close_to_tell": 3}, "on_each_pair's_order": {"agree": 0, "disagree": 0, "too_close_to_tell": 3}, "mean_difference": 0.0, "mean_absolute_difference_as_percent_of_the_mean_size": null, "mean_absolute_difference_in_changes_between_members_as_percent_of_their_mean_size": null}, "HSE06 against r²SCAN+rVV10": {"on_each_member's_sign": {"agree": 0, "disagree": 0, "too_close_to_tell": 3}, "on_each_pair's_order": {"agree": 0, "disagree": 0, "too_close_to_tell": 3}, "mean_difference": 0.0, "mean_absolute_difference_as_percent_of_the_mean_size": null, "mean_absolute_difference_in_changes_between_members_as_percent_of_their_mean_size": null}}}, {"quantity": "the polar phase's gap, in eV", "methods_and_checks": ["DFT, from structures that the learned potential PET-MAD proposed. Each semilocal functional has its own relaxations, and any other method is a single point on those of r²SCAN+rVV10. A film is a bulk cell, strained from its own composition's stress-free polar phase. The gap counts a defect's level. The nearest checks against measurements follow. The HSE06 gap, against a film of Hf0.5Zr0.5O2: 6% too high on 1 value (mark 10%). This met our marks."], "members": [{"member": "Hf0.5Zr0.5O2", "r²SCAN+rVV10": 3.79, "r²SCAN": 3.85, "PBEsol": 3.38, "LDA": 3.34, "HSE06": 4.89}, {"member": "HfO2", "r²SCAN+rVV10": 3.8, "r²SCAN": 3.88, "PBEsol": 3.39, "LDA": 3.35, "HSE06": 4.91}, {"member": "ZrO2", "r²SCAN+rVV10": 4.0, "r²SCAN": 4.02, "PBEsol": 3.53, "LDA": 3.63, "HSE06": 5.09}], "agreement": {"margin": 0.03, "all methods": {"on_each_member's_sign": {"agree": 3, "disagree": 0}, "on_each_pair's_order": {"agree": 2, "disagree": 0, "too_close_to_tell": 1}}, "r²SCAN against r²SCAN+rVV10": {"on_each_member's_sign": {"agree": 3, "disagree": 0}, "on_each_pair's_order": {"agree": 2, "disagree": 0, "too_close_to_tell": 1}, "mean_difference": 0.0533, "mean_absolute_difference_as_percent_of_the_mean_size": 1.4, "mean_absolute_difference_in_changes_between_members_as_percent_of_their_mean_size": 28.6}, "PBEsol against r²SCAN+rVV10": {"on_each_member's_sign": {"agree": 3, "disagree": 0}, "on_each_pair's_order": {"agree": 2, "disagree": 0, "too_close_to_tell": 1}, "mean_difference": -0.43, "mean_absolute_difference_as_percent_of_the_mean_size": 11.1, "mean_absolute_difference_in_changes_between_members_as_percent_of_their_mean_size": 28.6}, "LDA against r²SCAN+rVV10": {"on_each_member's_sign": {"agree": 3, "disagree": 0}, "on_each_pair's_order": {"agree": 2, "disagree": 0, "too_close_to_tell": 1}, "mean_difference": -0.423, "mean_absolute_difference_as_percent_of_the_mean_size": 11.0, "mean_absolute_difference_in_changes_between_members_as_percent_of_their_mean_size": 38.1}, "HSE06 against r²SCAN+rVV10": {"on_each_member's_sign": {"agree": 3, "disagree": 0}, "on_each_pair's_order": {"agree": 2, "disagree": 0, "too_close_to_tell": 1}, "mean_difference": 1.1, "mean_absolute_difference_as_percent_of_the_mean_size": 28.5, "mean_absolute_difference_in_changes_between_members_as_percent_of_their_mean_size": 9.5}}}, {"quantity": "the barrier to uniform reversal by the tetragonal structure, in meV per formula unit", "methods_and_checks": ["DFT, from structures that the learned potential PET-MAD proposed. Each semilocal functional has its own relaxations, and any other method is a single point on those of r²SCAN+rVV10. A film is a bulk cell, strained from its own composition's stress-free polar phase. A barrier is its top over the starting state, so it leaves out the larger climb from any lower structure on the way. Barriers have no measured values. The nearest checks against measurements follow, for r²SCAN+rVV10. The steepest slope of a uniform reversal's energy against its polarisation, on the route where it's least, against the coercive fields along c of (111) HfO2 films with Ce, Y or Zr: 7.7 times as large on 5 values (mark 50%). This missed our marks. Films switch by nuclei and moving walls."], "members": [{"member": "Hf0.5Zr0.5O2", "r²SCAN+rVV10": 47.8, "r²SCAN": 48.8, "PBEsol": 43.9, "LDA": 38.9, "HSE06": 45.0}, {"member": "HfO2", "r²SCAN": 75.0, "PBEsol": 67.5, "LDA": 64.9, "HSE06": 67.7}, {"member": "ZrO2", "r²SCAN": 29.2, "PBEsol": 27.5, "LDA": 23.5, "HSE06": 27.6}]}, {"quantity": "the barrier to uniform reversal across the cation planes, in meV per formula unit", "methods_and_checks": ["DFT, from structures that the learned potential PET-MAD proposed. Each semilocal functional has its own relaxations, and any other method is a single point on those of r²SCAN+rVV10. A film is a bulk cell, strained from its own composition's stress-free polar phase. A barrier is its top over the starting state, so it leaves out the larger climb from any lower structure on the way. Barriers have no measured values. The nearest checks against measurements follow, for r²SCAN+rVV10. The steepest slope of a uniform reversal's energy against its polarisation, on the route where it's least, against the coercive fields along c of (111) HfO2 films with Ce, Y or Zr: 7.7 times as large on 5 values (mark 50%). This missed our marks. Films switch by nuclei and moving walls."], "members": [{"member": "Hf0.5Zr0.5O2", "r²SCAN+rVV10": 141.7, "r²SCAN": 151.4, "PBEsol": 143.8, "LDA": 143.4, "HSE06": 167.7}, {"member": "HfO2", "r²SCAN+rVV10": 158.4, "r²SCAN": 168.0, "PBEsol": 158.4, "LDA": 157.0, "HSE06": 181.6}, {"member": "ZrO2", "r²SCAN+rVV10": 143.4, "r²SCAN": 154.8, "PBEsol": 145.0, "LDA": 145.0, "HSE06": 175.0}], "agreement": {"margin": 2.0, "all methods": {"on_each_member's_sign": {"agree": 3, "disagree": 0}, "on_each_pair's_order": {"agree": 2, "disagree": 0, "too_close_to_tell": 1}}, "r²SCAN against r²SCAN+rVV10": {"on_each_member's_sign": {"agree": 3, "disagree": 0}, "on_each_pair's_order": {"agree": 2, "disagree": 0, "too_close_to_tell": 1}, "mean_difference": 10.2, "mean_absolute_difference_as_percent_of_the_mean_size": 6.9, "mean_absolute_difference_in_changes_between_members_as_percent_of_their_mean_size": 10.8}, "PBEsol against r²SCAN+rVV10": {"on_each_member's_sign": {"agree": 3, "disagree": 0}, "on_each_pair's_order": {"agree": 2, "disagree": 0, "too_close_to_tell": 1}, "mean_difference": 1.23, "mean_absolute_difference_as_percent_of_the_mean_size": 0.8, "mean_absolute_difference_in_changes_between_members_as_percent_of_their_mean_size": 12.6}, "LDA against r²SCAN+rVV10": {"on_each_member's_sign": {"agree": 3, "disagree": 0}, "on_each_pair's_order": {"agree": 2, "disagree": 0, "too_close_to_tell": 1}, "mean_difference": 0.633, "mean_absolute_difference_as_percent_of_the_mean_size": 1.1, "mean_absolute_difference_in_changes_between_members_as_percent_of_their_mean_size": 18.6}, "HSE06 against r²SCAN+rVV10": {"on_each_member's_sign": {"agree": 3, "disagree": 0}, "on_each_pair's_order": {"agree": 2, "disagree": 0, "too_close_to_tell": 1}, "mean_difference": 26.9, "mean_absolute_difference_as_percent_of_the_mean_size": 18.2, "mean_absolute_difference_in_changes_between_members_as_percent_of_their_mean_size": 50.3}}}, {"quantity": "the barrier on the lowest free path found, in meV per formula unit", "methods_and_checks": ["DFT, from structures that the learned potential PET-MAD proposed. Each semilocal functional has its own relaxations, and any other method is a single point on those of r²SCAN+rVV10. A film is a bulk cell, strained from its own composition's stress-free polar phase. A barrier is its top over the starting state, so it leaves out the larger climb from any lower structure on the way. On a free path the rows of atoms needn't reverse in step, so its barrier depends on the cell's size. The main method is r²SCAN+rVV10. The other methods have only the saddle that is highest in the main one. Barriers have no measured values. The nearest checks against measurements follow, for r²SCAN+rVV10. The steepest slope of a uniform reversal's energy against its polarisation, on the route where it's least, against the coercive fields along c of (111) HfO2 films with Ce, Y or Zr: 7.7 times as large on 5 values (mark 50%). This missed our marks. Films switch by nuclei and moving walls."], "members": [{"member": "Hf0.5Zr0.5O2", "r²SCAN+rVV10": 31.8, "r²SCAN": 31.1, "PBEsol": 29.5, "LDA": 32.7, "HSE06": 33.2}, {"member": "HfO2", "note": "Its own record lists a doubt. In PET-MAD the free path passes through a structure 40 meV per formula unit below both polar states. The barrier that is given counts from the start, and the climb out of that structure is larger.", "r²SCAN+rVV10": 32.6, "r²SCAN": 31.7, "PBEsol": 30.0, "LDA": 33.0, "HSE06": 33.2}, {"member": "ZrO2", "r²SCAN+rVV10": 18.9, "r²SCAN": 19.1, "PBEsol": 18.7, "LDA": 16.6, "HSE06": 17.7}], "agreement": {"margin": 2.0, "all methods": {"on_each_member's_sign": {"agree": 3, "disagree": 0}, "on_each_pair's_order": {"agree": 2, "disagree": 0, "too_close_to_tell": 1}}, "r²SCAN against r²SCAN+rVV10": {"on_each_member's_sign": {"agree": 3, "disagree": 0}, "on_each_pair's_order": {"agree": 2, "disagree": 0, "too_close_to_tell": 1}, "mean_difference": -0.467, "mean_absolute_difference_as_percent_of_the_mean_size": 2.2, "mean_absolute_difference_in_changes_between_members_as_percent_of_their_mean_size": 8.0}, "PBEsol against r²SCAN+rVV10": {"on_each_member's_sign": {"agree": 3, "disagree": 0}, "on_each_pair's_order": {"agree": 2, "disagree": 0, "too_close_to_tell": 1}, "mean_difference": -1.7, "mean_absolute_difference_as_percent_of_the_mean_size": 6.1, "mean_absolute_difference_in_changes_between_members_as_percent_of_their_mean_size": 17.5}, "LDA against r²SCAN+rVV10": {"on_each_member's_sign": {"agree": 3, "disagree": 0}, "on_each_pair's_order": {"agree": 2, "disagree": 0, "too_close_to_tell": 1}, "mean_difference": -0.333, "mean_absolute_difference_as_percent_of_the_mean_size": 4.3, "mean_absolute_difference_in_changes_between_members_as_percent_of_their_mean_size": 23.4}, "HSE06 against r²SCAN+rVV10": {"on_each_member's_sign": {"agree": 3, "disagree": 0}, "on_each_pair's_order": {"agree": 2, "disagree": 0, "too_close_to_tell": 1}, "mean_difference": 0.267, "mean_absolute_difference_as_percent_of_the_mean_size": 3.8, "mean_absolute_difference_in_changes_between_members_as_percent_of_their_mean_size": 19.0}}}, {"quantity": "the polarisation that reverses by the tetragonal structure, in μC/cm²", "methods_and_checks": ["DFT, from structures that the learned potential PET-MAD proposed. Each semilocal functional has its own relaxations, and any other method is a single point on those of r²SCAN+rVV10. A film is a bulk cell, strained from its own composition's stress-free polar phase. The nearest checks against measurements follow, for r²SCAN+rVV10. The polarisation by the tetragonal route, against spontaneous ones inferred from Y-doped HfO2 films: 12% off on 3 values (mark 20%). This met our marks. That polarisation, against √3 times the remanent one of (111) HfO2 films with Ce, Y or Zr: 2.1 times as large on 5 values (mark 20%); the changes are 46% off; 2 of 2 go the right way. This missed our marks. A remanent value counts only the part of a film that is polar and switches."], "members": [{"member": "Hf0.5Zr0.5O2", "r²SCAN+rVV10": 51.3, "r²SCAN": 49.7, "PBEsol": 51.7, "LDA": 53.0}, {"member": "HfO2", "r²SCAN+rVV10": 51.7, "r²SCAN": 50.2, "PBEsol": 52.0, "LDA": 53.7}, {"member": "ZrO2", "r²SCAN+rVV10": 50.1, "r²SCAN": 48.9, "PBEsol": 50.9, "LDA": 49.7}], "agreement": {"margin": 0.3, "all methods": {"on_each_member's_sign": {"agree": 3, "disagree": 0}, "on_each_pair's_order": {"agree": 2, "disagree": 0, "too_close_to_tell": 1}}, "r²SCAN against r²SCAN+rVV10": {"on_each_member's_sign": {"agree": 3, "disagree": 0}, "on_each_pair's_order": {"agree": 3, "disagree": 0}, "mean_difference": -1.43, "mean_absolute_difference_as_percent_of_the_mean_size": 2.8, "mean_absolute_difference_in_changes_between_members_as_percent_of_their_mean_size": 25.0}, "PBEsol against r²SCAN+rVV10": {"on_each_member's_sign": {"agree": 3, "disagree": 0}, "on_each_pair's_order": {"agree": 2, "disagree": 0, "too_close_to_tell": 1}, "mean_difference": 0.5, "mean_absolute_difference_as_percent_of_the_mean_size": 1.0, "mean_absolute_difference_in_changes_between_members_as_percent_of_their_mean_size": 31.2}, "LDA against r²SCAN+rVV10": {"on_each_member's_sign": {"agree": 3, "disagree": 0}, "on_each_pair's_order": {"agree": 3, "disagree": 0}, "mean_difference": 1.1, "mean_absolute_difference_as_percent_of_the_mean_size": 2.7, "mean_absolute_difference_in_changes_between_members_as_percent_of_their_mean_size": 150.0}}}, {"quantity": "the polarisation that reverses across the cation planes, in μC/cm²", "methods_and_checks": ["DFT, from structures that the learned potential PET-MAD proposed. Each semilocal functional has its own relaxations, and any other method is a single point on those of r²SCAN+rVV10. A film is a bulk cell, strained from its own composition's stress-free polar phase. The nearest checks against measurements follow, for r²SCAN+rVV10. The polarisation by the tetragonal route, against spontaneous ones inferred from Y-doped HfO2 films: 12% off on 3 values (mark 20%). This met our marks. That polarisation, against √3 times the remanent one of (111) HfO2 films with Ce, Y or Zr: 2.1 times as large on 5 values (mark 20%); the changes are 46% off; 2 of 2 go the right way. This missed our marks. A remanent value counts only the part of a film that is polar and switches."], "members": [{"member": "Hf0.5Zr0.5O2", "r²SCAN+rVV10": 65.7, "r²SCAN": 66.8, "PBEsol": 65.9, "LDA": 66.4}, {"member": "HfO2", "r²SCAN+rVV10": 66.6, "r²SCAN": 67.6, "PBEsol": 66.6, "LDA": 66.8}, {"member": "ZrO2", "r²SCAN+rVV10": 67.8, "r²SCAN": 68.4, "PBEsol": 67.6, "LDA": 70.7}], "agreement": {"margin": 0.3, "all methods": {"on_each_member's_sign": {"agree": 3, "disagree": 0}, "on_each_pair's_order": {"agree": 3, "disagree": 0}}, "r²SCAN against r²SCAN+rVV10": {"on_each_member's_sign": {"agree": 3, "disagree": 0}, "on_each_pair's_order": {"agree": 3, "disagree": 0}, "mean_difference": 0.9, "mean_absolute_difference_as_percent_of_the_mean_size": 1.3, "mean_absolute_difference_in_changes_between_members_as_percent_of_their_mean_size": 23.8}, "PBEsol against r²SCAN+rVV10": {"on_each_member's_sign": {"agree": 3, "disagree": 0}, "on_each_pair's_order": {"agree": 3, "disagree": 0}, "mean_difference": 0.0, "mean_absolute_difference_as_percent_of_the_mean_size": 0.2, "mean_absolute_difference_in_changes_between_members_as_percent_of_their_mean_size": 19.0}, "LDA against r²SCAN+rVV10": {"on_each_member's_sign": {"agree": 3, "disagree": 0}, "on_each_pair's_order": {"agree": 3, "disagree": 0}, "mean_difference": 1.27, "mean_absolute_difference_as_percent_of_the_mean_size": 1.9, "mean_absolute_difference_in_changes_between_members_as_percent_of_their_mean_size": 128.6}}}]}